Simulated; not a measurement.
{"formula": "C24H24O18Yb2", "space_group": "P-1", "property": "band gap and magnetic moments under pressure", "method": {"name": "r²SCAN+rVV10, from cells of slightly less and more volume with the shape and atoms relaxed, at 0 K", "program": "dft", "known_error": "In our tests of r²SCAN on nine mostly stiff crystals without moments, the gap's dE/d ln V was on average 1.0 eV from the measured one and its dE/dP 7 meV per GPa, though a soft crystal's error per GPa can be many times that, and those tests say nothing of a magnet's slopes."}, "notes": ["Its molecules, chains or layers are only weakly bound to one another, so the modulus, and any slope per GPa, is rough.", "The slopes leave out spin–orbit coupling, which can change them.", "The remaining notes are on the crystal's structure and ground state.", "r²SCAN binds trivalent Yb too weakly, by about 0.6 eV for each Yb atom beyond its usual error, and divalent YbCl₂ by 0.4, in our tests against measurement. It also puts Yb's filled 4f levels too high, which narrows the gap of a compound of divalent Yb or closes it.", "Beside the open 4f shell of trivalent Ce, Eu or Yb, the gap in r²SCAN+rVV10 usually opens at the 4f levels, and was 4 to 8 times too narrow in our tests on five oxides.", "r²SCAN+rVV10 can choose the wrong magnetic order, or give one to a crystal that really has none."], "caution": "Some of these results are doubtful; see the notes after them.", "values": {"gap_slope_with_pressure_meV_per_GPa": null, "gap_slope_with_log_volume_eV": null, "least_direct_gap_slope_with_log_volume_eV": -0.63, "log_moment_slope_with_log_volume": null, "hydrostatic_bulk_modulus_GPa": 21.7}, "structure": {"cell": {"a": 7.87, "b": 9.044, "c": 10.423, "alpha": 71.35, "beta": 72.39, "gamma": 75.39}, "sites": [["Yb", "2i", 0.2342, 0.1994, 0.4959], ["H", "2i", 0.0243, 0.4545, 0.6262], ["H", "2i", 0.1166, 0.7446, 0.8479], ["H", "2i", 0.0579, 1.0055, 0.1715], ["H", "2i", 0.1007, 0.8864, 0.6146], ["H", "2i", 0.2041, 0.6089, 0.0724], ["H", "2i", 0.1568, 0.1133, 0.9129], ["H", "2i", 0.2042, 0.5129, 0.5275], ["H", "2i", 0.3127, 0.8461, 0.5877], ["H", "2i", 0.3881, 0.2622, 0.0983], ["H", "2i", 0.4632, 0.6652, 0.4928], ["H", "2i", 0.4644, 0.4399, 0.3781], ["H", "2i", 0.5262, 0.6414, 0.1602], ["C", "2i", 0.0654, 0.638, 0.9149], ["C", "2i", 0.0494, 0.4243, 0.1254], ["C", "2i", 0.1144, 0.5626, 0.04], ["C", "2i", 0.1064, 0.3438, 0.2578], ["C", "2i", 0.1806, 0.9497, 0.1113], ["C", "2i", 0.2183, 0.7481, 0.3338], ["C", "2i", 0.2343, 1.0084, 0.9679], ["C", "2i", 0.2846, 0.8167, 0.181], ["C", "2i", 0.389, 0.9303, 0.8919], ["C", "2i", 0.4438, 0.743, 0.1058], ["C", "2i", 0.4388, 0.9863, 0.7362], ["C", "2i", 0.4929, 0.7975, 0.9617], ["O", "2i", 0.0555, 0.794, 0.3896], ["O", "2i", 0.0798, 0.2047, 0.3246], ["O", "2i", 0.1513, 0.4181, 0.5879], ["O", "2i", 0.1854, 0.4161, 0.3034], ["O", "2i", 0.2113, 0.9333, 0.5806], ["O", "2i", 0.3248, 0.6436, 0.3997], ["O", "2i", 0.3562, 0.1186, 0.6798], ["O", "2i", 0.444, 0.1026, 0.3309], ["O", "2i", 0.4933, 0.3299, 0.4298]], "relaxed_in": "r²SCAN+rVV10", "starting_structure": "a measured one from the Crystallography Open Database"}, "ground_state": {"method": "r²SCAN+rVV10", "program": "dft", "energy_above_hull_meV_per_atom": 126, "band_gap_eV": 0.7, "band_gap_with_spin_orbit_eV": 0.79, "magnetic_order": "ferromagnetic", "kind_of_order_is_decided_in_this_method": false}, "notes_on_the_results": {"notes": ["With 2% less and more volume (steps of 0.02 in ln V), and the shape and atoms relaxed, in the same magnetic order, the pressure changes by +0.46 and −0.40 GPa, which is a bulk modulus of 21.7 GPa. Each 1% of volume changes a by 0.05%, b by 0.91% and c by 0.34%, and the angles too.", "The r²SCAN+rVV10 gap changes by +16 meV when squeezed and by −8 meV when stretched. Those make no single slope, as the bottom of the conduction bands moves to another k-point when squeezed. The squeezed side alone gives a dE/d ln V of −0.81 eV and the stretched side −0.40, and neither counts as a result.", "The least direct gap changes by +15 meV when squeezed and by −10 meV when stretched, so its dE/d ln V is −0.63 eV and its dE/dP is 28.9 meV per GPa.", "The moments are too weak for a slope, at 0.031 μB per atom. From the squeezed cell to the stretched one, the integral of the spin density's size is 0.031, 0.031 and 0.031 μB per atom.", "A slope of under 1 eV in the volume is within the method's error, so even its sign is unsure.", "The remaining notes are on the crystal's structure and ground state.", "Its volume ends 5% smaller than in the measured structure from which it began. The calculation leaves out thermal and zero-point expansion.", "The magnetic order is undecided, since the lowest states are too close to rank with confidence."]}, "run_times": {"this_property": ["r²SCAN+rVV10 relaxation in a fixed cell, 11 runs (68 atoms, 64 k-points, spin-polarised): from 12 min (1 step) to 56 min (12 steps) on 16 vCPUs, summing to 6.3 h.", "r²SCAN+rVV10 single point with band energies, 3 runs (68 atoms, 64 k-points, bands at 64 k-points, spin-polarised): 2.5 to 3.8 min each on 16 vCPUs (Intel Xeon), summing to 9.0 min.", "Together these used 103 vCPU-hours."]}}